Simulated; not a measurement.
{"formula": "Rb2PaF7", "space_group": "C2/c", "property": "Seebeck coefficient against doping and temperature", "of": {"carriers": "electrons"}, "method": {"name": "Boltzmann equation at a constant relaxation time, on r²SCAN's bands with spin–orbit coupling", "program": "The DFT code and BoltzTraP2 26.3.1", "known_error": "In our only tests with gaps over 1 eV in r²SCAN, on three oxides and TiCoSb, whose gaps reach 2.2 eV, it fell short of all 14 measured coefficients, typically by a third."}, "notes": ["BoltzTraP2 interpolated the bands from 40 k-points that symmetry leaves distinct, and misses further points near the edges by about 1 meV.", "Each mass is that of one parabolic band with as many electrons and the same conductivity or Seebeck coefficient.", "While one sign of carrier conducts, the coefficient depends on how the relaxation time changes with energy, and not on its length. The second set of values has scattering in proportion to the density of states, which in doped crystals missed measurements by more, nearly always falling short, and sometimes had the wrong sign.", "Doping only moves the Fermi level in the static crystal's bands, which is crude at 10²¹ per cm³. Phonon drag and polarons are left out, and whether the crystal can be so doped or so heated isn't calculated.", "The remaining notes are on the crystal's structure and ground state.", "Few compounds of Pa have been made, so a missing competing phase is likelier than usual.", "Where empty 5f levels set the gap, that in r²SCAN can be far narrower than a hybrid functional's, and we haven't tested it against measurement.", "With spin–orbit coupling a gap in r²SCAN is usually too narrow, so it needn't be nearer the real one than the gap without."], "caution": "Some of these results are doubtful; see the notes after them.", "values": {"net_doping_per_cm3": [1e+18, 1e+19, 1e+20, 1e+21], "seebeck_coefficient_microvolt_per_K": {"300 K": [-821, -622, -424, -221], "600 K": [-876, -678, -479, -281], "900 K": [-895, -697, -498, -299]}, "seebeck_coefficient_with_scattering_by_density_of_states_microvolt_per_K": {"300 K": [-856, -658, -459, -262], "600 K": [-934, -735, -537, -339], "900 K": [-931, -732, -534, -333]}, "seebeck_coefficient_by_axis_microvolt_per_K": {"best conducting": {"300 K": [-820, -622, -423, -220], "600 K": [-875, -677, -478, -280], "900 K": [-895, -696, -498, -299]}, "second": {"300 K": [-836, -638, -439, -238], "600 K": [-886, -688, -489, -291], "900 K": [-902, -703, -505, -305]}, "third": {"300 K": [-820, -622, -423, -221], "600 K": [-881, -682, -484, -286], "900 K": [-906, -707, -509, -310]}}, "conductivity_over_relaxation_time_1e18_per_ohm_m_s": {"300 K": [9.6e-05, 0.00096, 0.0095, 0.088], "600 K": [6.1e-05, 0.0006, 0.006, 0.058], "900 K": [5e-05, 0.0005, 0.005, 0.049]}, "conductivity_over_relaxation_time_by_axis_1e18_per_ohm_m_s": {"best conducting": {"300 K": [0.00027, 0.0027, 0.027, 0.25], "600 K": [0.00017, 0.0017, 0.017, 0.16], "900 K": [0.00014, 0.0014, 0.014, 0.14]}, "second": {"300 K": [1.1e-05, 0.00011, 0.0011, 0.01], "600 K": [7.8e-06, 7.8e-05, 0.00078, 0.0076], "900 K": [6.7e-06, 6.7e-05, 0.00067, 0.0066]}, "third": {"300 K": [7.2e-06, 7.2e-05, 0.00071, 0.0066], "600 K": [4.6e-06, 4.6e-05, 0.00046, 0.0044], "900 K": [3.9e-06, 3.9e-05, 0.00039, 0.0038]}}, "fermi_level_above_the_conduction_band_bottom_eV": {"300 K": [-0.23, -0.17, -0.11, -0.05], "600 K": [-0.48, -0.36, -0.24, -0.12], "900 K": [-0.73, -0.55, -0.37, -0.19]}, "conductivity_mass_in_electron_masses": {"300 K": [290, 290, 300, 320], "600 K": [470, 470, 470, 490], "900 K": [560, 560, 560, 580]}, "seebeck_mass_in_electron_masses": {"300 K": [13, 13, 13, 12], "600 K": [9.7, 9.7, 9.6, 9.4], "900 K": [7.5, 7.5, 7.5, 7.3]}, "highest_power_factor_over_relaxation_time_1e10_W_per_m_K2_s": {"300 K": 0.43, "600 K": 0.46, "900 K": 0.44}, "doping_at_that_power_factor_per_cm3": {"300 K": 1e+21, "600 K": 1e+21, "900 K": 1e+21}, "seebeck_coefficient_at_that_power_factor_microvolt_per_K": {"300 K": -221, "600 K": -281, "900 K": -299}, "gap_of_these_bands_eV": 4.33}, "structure": {"cell": {"a": 14.114, "b": 6.972, "c": 8.208, "beta": 124.75}, "sites": [["Rb", "8f", 0.1723, 0.0093, 0.112], ["Pa", "4e", 0, 0.4733, 0.25], ["F", "4e", 0, 0.1563, 0.25], ["F", "8f", 0.073, 0.3712, 0.0798], ["F", "8f", 0.1102, 0.2864, 0.7911], ["F", "8f", 0.1713, 0.3821, 0.4872]], "relaxed_in": "r²SCAN", "starting_structure": "a measured one from the Crystallography Open Database"}, "ground_state": {"method": "r²SCAN", "program": "dft", "energy_above_hull_meV_per_atom": 0, "magnetic_order": "none"}, "notes_on_the_results": {"notes": ["The electrons are so heavy that they may hop rather than move in bands, which the calculation assumes.", "The bands have a gap of 4.33 eV, against a gap of 4.68 eV without spin–orbit coupling. r²SCAN puts empty f bands too low and filled ones too high, so these results would be unreliable if the narrow f bands of Pa lay near a band edge, which this calculation doesn't tell.", "Within 0.3 eV of their bottom, the conduction bands have minima at the zone-boundary point k = (0.5, 0.5, 0) (one valley), at Γ (one valley, 0.01 eV higher), at the zone-boundary point k = (1, 0, 0) (one valley, 0.10 eV higher), at the zone-boundary point k = (1, 0, −0.5) (one valley, 0.16 eV higher) and further off at other points. Here k is in the reciprocal axes of the conventional cell. Valleys with a barrier of under 15 meV between them count as one.", "The electrons are so heavy that their band is probably the f band of Pa, so these values are unreliable.", "The values without an axis are for grains of all orientations side by side. In so low a symmetry the axes are the conductivity's principal ones, which are found anew at each doping and temperature. It can conduct under 5% as well along the second and along the third as it does at best, so the coefficient there is of little use.", "The highest power factor is sought among the dopings of 10¹⁷ to 10²¹ per cm³ that give the coefficient the carriers' own sign, and leave the Fermi level within 0.5 eV of the gap. At 300, 600 and 900 K it is still rising at one of those limits."]}, "run_times": {"this_property": ["r²SCAN+SOC single point with band energies, 2 runs (20 atoms, 30 k-points, bands at 40 k-points): 23 to 39 s each on 16 vCPUs (Intel Xeon).", "BoltzTraP2, band interpolation and Boltzmann transport (20 atoms, 32 bands, 40 irreducible k-points): 9 s on 4 vCPUs (AMD EPYC).", "BoltzTraP2, band interpolation and search for valleys (20 atoms, 32 bands, 40 irreducible k-points): 3 s on 4 vCPUs (AMD EPYC).", "Together these used 17 vCPU-minutes."]}}